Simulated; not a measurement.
{"title": "HF breaking the Si–O back bond of (*O)₂SiF₂, with a neighbouring group of the surface as the proton's relay, on α-quartz SiO₂(10-10) with 7.6 vicinal silanols per nm² (after 1 HF)", "sort": "cleavage of a back bond", "process": "chemical etching, by neutral molecules or atoms in a vacuum, with no ions, light or solvent", "equation": "(*O)₂SiF₂ + HF(g) → (*O)SiF₃ + *OH", "notation": "A star marks an atom that is bound to the rest of the solid, a dot a dangling bond, and (g) one molecule or atom in the gas.", "surface": "α-quartz SiO₂(10-10) with 7.6 vicinal silanols per nm². On the reacting Si atom, F took the place of OH. The surface had already been through (*O)₃SiF + HF(g) → (*O)₂SiF₂ + *OH. Each earlier step gave the lowest such product that a search found, whatever its barrier.", "molecules": ["HF, hydrogen fluoride"], "series": [{"series": "A molecule breaks one of a surface atom's bonds (the etchant: HF; the surface: α-quartz SiO₂(10-10) with 7.6 vicinal silanols per nm²; the site: 1; the bond: to *O (a back bond); the atom's end groups: F₂; the atom's bonds to the solid: 2; the earlier steps: 1 × HF)", "what_changes": "the proton's relay", "here": "a group of the surface"}, {"series": "A molecule breaks one of a surface atom's bonds (the etchant: HF; the proton's relay: a group of the surface; the atom's end groups: F₂; the atom's bonds to the solid: 2; the earlier steps: 1 × HF; the kind of bond: one to the solid)", "what_changes": "the surface and its site, and where an atom has unlike bonds the one that breaks", "here": "α-quartz SiO₂(10-10) with 7.6 vicinal silanols per nm²; site 1; (*O)₂SiF₂; bond to *O (a back bond)"}, {"series": "A molecule breaks one of a surface atom's bonds (the etchant: HF; the proton's relay: a group of the surface; the surface: α-quartz SiO₂(10-10) with 7.6 vicinal silanols per nm²; the site: 1; the atom's end groups at first: F; the kind of bond: one to the solid; the earlier steps' gas: HF)", "what_changes": "the number of earlier steps on that atom", "here": "1, (*O)₂SiF₂, bond to *O (a back bond)"}], "method": {"slab": "The slab was cut from the bulk crystal, with six planes of Si. Its lowest layers are held at the bulk's places, and their cut bonds are capped with OH. Its top was annealed with the learned potential PET-MAD-S 1.6, and r²SCAN+rVV10 then chose among several forms. For this record DFT relaxed all but the 50 held atoms of the slab's 121 (Si₃₀H₂₀O₆₉F₂), in a periodic cell of 11.12 by 11.80 Å at 85° (1.31 nm²) that is 25 Å high. The cell's sides and the held atoms' places were set beforehand, with our DFT code, another plane-wave PAW code.", "dft": "Plane-wave PAW DFT in VASP 6.6.1, with a cutoff of 500 eV, the Γ point alone, Gaussian smearing of 0.01 eV and a dipole correction. Each gas is one molecule in a box, at the same cutoff. The PAW datasets are VASP's F_GW_new, H_GW, O_GW_new and Si, whose projectors are applied in real space on slabs. Structures were converged on r²SCAN+rVV10's own forces, to 0.03 eV/Å unless a doubt says otherwise, by our optimiser, in which a learned potential only chooses the next point. Each energy is then a single point from a fresh start, with its total moment held at a whole number. Where a closed shell on a slab had orbitals that polarise easily, or a narrow gap, a start with opposed moments was tried too, and a triplet if that won, if the gap was narrow or, in r²SCAN+rVV10, if one atom had filled and empty levels close together. A molecule with a small gap was tried at other total moments. Other methods began from r²SCAN+rVV10's moments, and on a slab kept an open shell's total. The lowest state is given, and that search can miss a lower one. The values in HSE06-D3(BJ), rev-vdW-DF2 and RPBE are such single points on r²SCAN+rVV10's structures, and not those methods' own minima or saddles. RPBE has no dispersion term, so can put a state that dispersion binds, as it does a large adsorbed molecule, far too high. Short launches in RPBE start each run, seed its spins, and print the charges of r²SCAN+rVV10's orbitals, which they then hold still. Their energies and forces, of which VASP can warn, aren't used. HSE06's exact exchange is on VASP's coarser grid (PRECFOCK = Fast), which by an estimate puts about 1% of such cases off by 0.02 to 0.05 eV, or over 10% of a small value.", "search": "Paths were searched with the potential PET-MAD (PET-MAD-S 1.6, learned from r²SCAN without spin), with D3(BJ) added. From 6 choices of reacting atoms it relaxed 168 poses with the bonds half made, tried to climb from 18 of them to saddles, and drove the bonds from 16 other starts, and found 13 paths, repeats included. 5 of the lowest paths were then tried in DFT. The record gives one that runs downhill from the gas if there is one, and otherwise the lowest, preferring those without side reactions. Each saddle has a negative curvature in DFT, and was followed down on both sides. A lower path, or another reaction altogether, may exist. Any barrier between the gas and the path's start wasn't searched for in DFT. Beside those counts, a second search from 34 new starts, with another learned potential, offered DFT two further paths. The lowest product was also sought by a second search, from new starts. Paths were only sought at the bonds that have a relay nearby, but products at any of the site's like bonds. DFT also relaxed an adsorbed form that an earlier search had met on this surface, for this step or another. That gave the adsorbed complex, in which the gas lies 5.6 Å from the nearest of the surface's reacting atoms.", "clusters": "A value “on a cluster” is the slab's in HSE06-D3(BJ), plus the named method's less HSE06-D3(BJ)'s on H9F3O3Si3, which is cut from each structure around the reacting atoms, with H on its 7 cut bonds. A gas is its own cluster. Those runs are PySCF's, all-electron and scalar-relativistic (X2C), with density fitting and no counterpoise correction. The functionals are in x2c-TZVPPall with added diffuse functions, and the VV10 and rVV10 terms are evaluated on densities that were converged without them. CCSD(T) is on restricted Hartree–Fock orbitals in x2c-TZVPPall, with a frozen core, and without the empty natural orbitals that MP2 and HSE06 hardly fill. MP2 adds those orbitals and the step to x2c-QZVPPall with diffuse functions, without extrapolating. Whatever the cluster leaves out, such as most of a molecule's binding by dispersion, stays the hybrid's. As a test of the cut, the change from r²SCAN+rVV10 to HSE06-D3(BJ) in the barrier differs by 0.02 eV between cluster and slab, or 1% of that value. In six steps of deposition, ωB97M-V's values on a cluster lay a mean 0.07 eV (6%) from its values on the whole slab in our DFT code, mostly binding more, and 0.19 eV (25%) for one adsorption.", "zero_point_terms": "They are harmonic, from the vibrations of 11 atoms at and around the reacting bonds, with all the others held. DFT's are from central differences of 0.03 Å, which soften the turning of an X–H, so that a free H₂'s or HF's reads up to about 200i cm⁻¹. "}, "known_errors": ["Where 17 saddles from the same search were set against experiments, mostly for small molecules on silicon and metals, r²SCAN+rVV10's energy from the gas was off by 0.38 eV on average (70% of their mean size), and too low in 16. Against seven measured activation energies of eliminations from silanes, halodisilanes and germanes in the gas, r²SCAN+rVV10 with zero-point terms was off by 0.18 eV on average (8%), and missed our mark on the changes between like reactions (0.28 eV off, or about 100% of their mean size). On those molecules ωB97M-V (7%) and CCSD(T) (5%) met our marks. The highest step of one atom's removal didn't predict the measured activation energies of eight whole etches of Si and SiO₂, and missed our mark. Three of those, all by halogens or their atoms, had a stage for which no path to a stable product was found, and the other five were off by 0.8 eV on average (about 80%). These checks, and any counts of repeated searches, are from calculations in our DFT code, another code. The quickest 26 of 28 steps that were searched afresh in both codes had the same sort of outcome, though in one a search found only a part of the path. Their r²SCAN+rVV10 barriers and other energies differed by a mean 0.018 eV (under 2%), and by at most 0.05 eV but for two reaction energies (0.13 and 0.28 eV), whose searches probably found different products. The other 2 weren't compared.", "In a random 44 steps with a whole barrier, a harder search from another seed moved that by a mean 0.04 eV (3%), and lowered no highest saddle by over 0.05 eV, but in two it found only a barrier 0.3 or 0.5 eV (5 or 48%) higher. Of eight with a partial or stray path, it lowered one by 1.05 eV (75% of those barriers' mean). Of 11 with no barrier, it gave a saddle in one. ", "Energies are electronic ones, extrapolated to no smearing, with no zero-point, thermal or entropy terms and no spin–orbit coupling. They hold for this slab and coverage, and the slab's size wasn't varied for this case.", "A surface that earlier steps prepared may not be in its lowest form. "], "reacting_bonds": {"mechanism_searched": "The reacting Si atom gains F, and the O atom from which it parts gains H. The proton goes by way of a neighbouring group of the surface, which takes it and gives up one of its own.", "site_and_mechanism": "by a relay", "bonds_to_form": ["Si71–F122", "O114–H123", "O65–H118"], "bonds_to_break": ["F122–H123", "O114–H118", "Si71–O65"]}, "outcome": "One saddle was found on the path.", "values": [{"quantity": "barrier", "definition": "The energy of the saddle less that of the adsorbed complex. The path itself starts 0.10 eV above the latter, and no barrier between those two was calculated.", "eV": {"r²SCAN+rVV10": 1.21, "CCSD(T) on a cluster": 1.46, "HSE06-D3(BJ)": 1.36, "rev-vdW-DF2": 1.28, "RPBE": 1.62, "ωB97M-V on a cluster": 1.33}, "agreement": "The slab's 3 methods with dispersion span 0.15 eV, or 12% of r²SCAN+rVV10's value.", "zero_point_term_to_add_eV": {"r²SCAN+rVV10": -0.01}}, {"quantity": "saddle's energy from the gas", "definition": "The energy of the saddle less that of the reactants apart. It's negative where the saddle lies below the gas's level.", "eV": {"r²SCAN+rVV10": 0.46, "CCSD(T) on a cluster": 0.77, "HSE06-D3(BJ)": 0.66, "rev-vdW-DF2": 0.56, "RPBE": 1.17, "ωB97M-V on a cluster": 0.63}, "agreement": "The slab's 3 methods with dispersion agree on the sign, and span 0.20 eV, or 43% of r²SCAN+rVV10's value. RPBE, without dispersion, has the same sign as r²SCAN+rVV10.", "zero_point_term_to_add_eV": {"r²SCAN+rVV10": 0.07}}, {"quantity": "reverse barrier", "definition": "The energy of the saddle less that of the path's end.", "eV": {"r²SCAN+rVV10": 0.98, "CCSD(T) on a cluster": 1.14, "HSE06-D3(BJ)": 1.03, "rev-vdW-DF2": 0.99, "RPBE": 1.39, "ωB97M-V on a cluster": 1.03}, "agreement": "The slab's 3 methods with dispersion span 0.05 eV, or 5% of r²SCAN+rVV10's value.", "zero_point_term_to_add_eV": {"r²SCAN+rVV10": -0.02}}, {"quantity": "adsorption energy", "definition": "The energy of the adsorbed complex less that of the reactants apart. It's negative where the gas binds, before it reacts. Only places near the reacting sites were searched.", "eV": {"r²SCAN+rVV10": -0.75, "CCSD(T) on a cluster": -0.69, "HSE06-D3(BJ)": -0.7, "rev-vdW-DF2": -0.72, "RPBE": -0.45, "ωB97M-V on a cluster": -0.7}, "agreement": "The slab's 3 methods with dispersion agree on the sign, and span 0.05 eV, or 7% of r²SCAN+rVV10's value. RPBE, without dispersion, has the same sign as r²SCAN+rVV10.", "zero_point_term_to_add_eV": {"r²SCAN+rVV10": 0.08}}, {"quantity": "reaction energy", "definition": "The energy of the path's end less that of the reactants apart. It's negative where the step releases energy. The product is the minimum in which this path ends, and may not be the lowest.", "eV": {"r²SCAN+rVV10": -0.52, "CCSD(T) on a cluster": -0.37, "HSE06-D3(BJ)": -0.37, "rev-vdW-DF2": -0.44, "RPBE": -0.21, "ωB97M-V on a cluster": -0.4}, "agreement": "The slab's 3 methods with dispersion agree on the sign, and span 0.15 eV, or 29% of r²SCAN+rVV10's value. RPBE, without dispersion, has the same sign as r²SCAN+rVV10.", "zero_point_term_to_add_eV": {"r²SCAN+rVV10": 0.09}}, {"quantity": "reaction energy to the lowest product found", "definition": "The same equation's energy, to the lowest product of a separate search over sites and conformers, which a learned potential proposed and DFT relaxed. No path to that product was calculated. This case's series take this value. Its route or site: by a relay. In it O65 is bonded to H118 and Si70; Si71 is bonded to F122, F119, F120 and O77; O114 is bonded to H123 and Si75; H118 is bonded to O65; F122 is bonded to Si71; H123 is bonded to O114.", "eV": {"r²SCAN+rVV10": -0.63, "HSE06-D3(BJ)": -0.48, "rev-vdW-DF2": -0.56, "RPBE": -0.34}, "agreement": "The slab's 3 methods with dispersion agree on the sign, and span 0.15 eV, or 24% of r²SCAN+rVV10's value. RPBE, without dispersion, has the same sign as r²SCAN+rVV10."}], "rate_constants": {"about": "log₁₀ of rates in s⁻¹ over one saddle at one site, by harmonic transition-state theory. Each takes its method's energies, and r²SCAN+rVV10's quantum vibrations of the atoms that the zero-point terms cover, with those under 50 cm⁻¹ raised to that. The spread is that of the methods with dispersion. It isn't the whole error, since tunnelling, other paths, anharmonic motion and the other atoms' entropy are left out. None is given where a barrier is too low for the theory, or from a molecule that the method binds by under 3kT. They haven't been checked against measurements, and aren't rates of growth or etching.", "tables": [{"of": "From the gas over the saddle. It's for a free site and an ideal gas at 1 Torr, and holds while adsorbed molecules mostly desorb again. None is given where they would mostly fill the site.", "rates": [{"celsius": 250, "log10_per_second": {"r²SCAN+rVV10": -3.1, "CCSD(T) on a cluster": -6.0, "HSE06-D3(BJ)": -4.9, "rev-vdW-DF2": -4.0, "RPBE": -9.9, "ωB97M-V on a cluster": -4.7}, "spread_in_decades": 2.9}, {"celsius": 600, "log10_per_second": {"r²SCAN+rVV10": -1.1, "CCSD(T) on a cluster": -2.9, "HSE06-D3(BJ)": -2.3, "rev-vdW-DF2": -1.7, "RPBE": -5.2, "ωB97M-V on a cluster": -2.1}, "spread_in_decades": 1.8}]}, {"of": "From the adsorbed complex over the saddle. The molecule can desorb instead, so this doesn't rank gases by how readily they react.", "rates": [{"celsius": 25, "log10_per_second": {"r²SCAN+rVV10": -8.5, "CCSD(T) on a cluster": -12.7, "HSE06-D3(BJ)": -10.9, "rev-vdW-DF2": -9.6, "RPBE": -15.4, "ωB97M-V on a cluster": -10.5}, "spread_in_decades": 4.2}, {"celsius": 250, "log10_per_second": {"r²SCAN+rVV10": 0.2, "CCSD(T) on a cluster": -2.2, "HSE06-D3(BJ)": -1.2, "rev-vdW-DF2": -0.4, "RPBE": -3.7, "ωB97M-V on a cluster": -1.0}, "spread_in_decades": 2.4}, {"celsius": 600, "log10_per_second": {"r²SCAN+rVV10": 4.8, "CCSD(T) on a cluster": 3.3, "HSE06-D3(BJ)": 3.9, "rev-vdW-DF2": 4.4, "RPBE": 2.4, "ωB97M-V on a cluster": 4.1}, "spread_in_decades": 1.5}]}, {"of": "Backwards from the path's end over the saddle.", "rates": [{"celsius": 25, "log10_per_second": {"r²SCAN+rVV10": -4.8, "CCSD(T) on a cluster": -7.5, "HSE06-D3(BJ)": -5.6, "rev-vdW-DF2": -5.0, "RPBE": -11.7, "ωB97M-V on a cluster": -5.6}, "spread_in_decades": 2.7}, {"celsius": 250, "log10_per_second": {"r²SCAN+rVV10": 2.0, "CCSD(T) on a cluster": 0.4, "HSE06-D3(BJ)": 1.6, "rev-vdW-DF2": 1.9, "RPBE": -1.9, "ωB97M-V on a cluster": 1.5}, "spread_in_decades": 1.6}, {"celsius": 600, "log10_per_second": {"r²SCAN+rVV10": 5.6, "CCSD(T) on a cluster": 4.7, "HSE06-D3(BJ)": 5.3, "rev-vdW-DF2": 5.5, "RPBE": 3.2, "ωB97M-V on a cluster": 5.3}, "spread_in_decades": 0.9}]}]}, "notes": ["Where two minima follow each other on the path, the saddle between them wasn't located. They can differ in conformation or in bonding.", "Si71–O65 parted between intermediate 1 and the path's end, along a rough scan that rose by 0.03 eV at most and stayed below the highest saddle."], "states": {"about": "All of these are r²SCAN+rVV10's, unless a key names another method. An atom's number is its place in the cell, and a bonded neighbour is any atom within about 1.3 times the sum of the covalent radii, which at a saddle can be a mere contact. Energies count from the surface before the step, with any arriving gas far away. An imaginary wavenumber is from DFT's curvature along a direction that the optimiser's model gave, so its size is roughly a lower limit. Stiff vibrations are the harmonic ones above 1300 cm⁻¹, of the atoms around the reacting bonds alone. A slab's gap and edges are those of the whole thin slab at its k-points, surface states and underside included, so they aren't the material's own. Where a molecule has no bound empty level, its LUMO is a state of its box. The dipole is the whole cell's, and is positive where its positive end is on top. Bader's charges are from VASP's smooth valence density, in basins that critic2 found, and in tests lay up to 0.23 e from those of our DFT code (about 6% of Si's, and 10% of H's). ", "in_order": [{"state": "the surface before the step", "is": "a minimum", "lengths_Å": {"O65–H118": 2.93, "O114–H118": 0.98, "Si71–O65": 1.6}, "stiff_vibrations_per_cm": [3527], "bonded_neighbours_Å": {"O65": "Si71 1.60, Si70 1.62", "Si71": "F120 1.58, F119 1.58, O77 1.60, O65 1.60", "O114": "H118 0.98, Si75 1.62", "H118": "O114 0.98"}, "bader_charges_e": {"O65": -1.62, "Si71": 3.27, "O114": -1.5, "H118": 0.7}, "gap_eV": {"r²SCAN+rVV10": 6.2, "HSE06-D3(BJ)": 7.31}, "band_edges_from_the_vacuum_eV": {"r²SCAN+rVV10": {"highest_filled": -8.29, "lowest_empty": -2.08}, "HSE06-D3(BJ)": {"highest_filled": -9.23, "lowest_empty": -1.92}}, "dipole_e_Å": -0.28, "angles_deg": {"Si71–O65–Si70": 136}}, {"state": "the arriving gas", "is": "a molecule of HF", "lengths_Å": {"F122–H123": 0.92}, "stiff_vibrations_per_cm": [4055], "bonded_neighbours_Å": {"F122": "H123 0.92", "H123": "F122 0.92"}, "bader_charges_e": {"F122": -0.77, "H123": 0.77}, "homo_lumo_gap_eV": {"r²SCAN+rVV10": 9.72, "HSE06-D3(BJ)": 10.73}}, {"state": "the adsorbed complex", "is": "a minimum off the path, the lowest that was found with the gas whole, which may lie at another site", "energy_eV": -0.75, "lengths_Å": {"F122–H123": 0.97, "H123–O113": 1.53, "F122–H108": 1.69}, "stiff_vibrations_per_cm": [3009, 3531], "bonded_neighbours_Å": {"H108": "O103 0.99", "O113": "H117 0.99, Si74 1.63", "F122": "H123 0.97", "H123": "F122 0.97"}, "bader_charges_e": {"H108": 0.69, "O113": -1.5, "F122": -0.8, "H123": 0.76, "sum over the atoms from the gas": -0.04}, "gap_eV": {"r²SCAN+rVV10": 6.27, "HSE06-D3(BJ)": 7.37}, "dipole_e_Å": -0.53}, {"state": "the path's start", "is": "a minimum", "energy_eV": -0.66, "lengths_Å": {"Si71–F122": 3.94, "O114–H123": 1.53, "O65–H118": 3.03, "F122–H123": 0.97, "O114–H118": 0.99, "Si71–O65": 1.6}}, {"state": "the saddle", "is": "a saddle", "energy_eV": 0.46, "lengths_Å": {"Si71–F122": 1.81, "O114–H123": 1.01, "O65–H118": 1.66, "F122–H123": 1.52, "O114–H118": 1.02, "Si71–O65": 1.67}, "angles_deg": {"H123–F122–Si71": 122, "O65–Si71–F122": 88, "F122–H123–O114": 145, "H118–O114–H123": 95, "O114–H118–O65": 150, "Si71–O65–H118": 116}, "imaginary_wavenumber_per_cm": 348, "stiff_vibrations_per_cm": [1637, 2839, 3059], "bonded_neighbours_Å": {"O65": "Si70 1.64, Si71 1.67", "Si71": "F119 1.59, F120 1.68, F122 1.81, O77 1.65, O65 1.67", "O114": "H123 1.01, H118 1.02, Si75 1.72", "H118": "O114 1.02", "F122": "Si71 1.81", "H123": "O114 1.01"}, "bader_charges_e": {"O65": -1.6, "Si71": 3.29, "O114": -1.45, "H118": 0.7, "F122": -0.84, "H123": 0.73, "sum over the atoms from the gas": -0.11}, "gap_eV": {"r²SCAN+rVV10": 6.07, "HSE06-D3(BJ)": 7.19}, "dipole_e_Å": -0.5}, {"state": "intermediate 1", "is": "a minimum", "energy_eV": 0.19, "lengths_Å": {"Si71–F122": 1.67, "O114–H123": 0.96, "O65–H118": 1.03, "F122–H123": 2.8, "O114–H118": 1.51, "Si71–O65": 1.79}}, {"state": "the path's end", "is": "a minimum", "energy_eV": -0.52, "lengths_Å": {"Si71–F122": 1.57, "O114–H123": 0.98, "O65–H118": 0.97, "F122–H123": 2.98, "O114–H118": 2.96, "Si71–O65": 3.03}, "stiff_vibrations_per_cm": [3491, 3731], "bonded_neighbours_Å": {"O65": "H118 0.97, Si70 1.63", "Si71": "F122 1.57, F120 1.57, F119 1.57, O77 1.60", "O114": "H123 0.98, Si75 1.62", "H118": "O65 0.97", "F122": "Si71 1.57", "H123": "O114 0.98"}, "bader_charges_e": {"O65": -1.45, "Si71": 3.29, "O114": -1.5, "H118": 0.65, "F122": -0.83, "H123": 0.7, "sum over the atoms from the gas": -0.13}, "gap_eV": {"r²SCAN+rVV10": 6.15, "HSE06-D3(BJ)": 7.28}, "dipole_e_Å": -0.25}]}, "structures": {"about": "Positions in Å of the reacting groups and the atoms that hold them, with the vacuum along +z. The minima and saddles are r²SCAN+rVV10's. The slab is periodic in its plane, so two bonded atoms may be printed a cell apart.", "the path's start": "O65 2.48 9.20 13.63; Si70 0.89 9.55 13.61; Si71 3.66 9.32 14.71; Si75 1.41 5.26 13.63; O77 4.99 8.62 14.18; O114 1.31 6.15 15.00; H118 0.85 7.03 14.98; F119 3.18 8.64 16.05; F120 4.01 10.81 15.14; F122 3.20 5.88 16.59; H123 2.39 5.99 16.07", "the saddle": "O65 1.99 8.70 14.27; Si70 0.63 9.54 13.86; Si71 3.39 9.02 15.12; Si75 1.35 5.18 13.57; O77 4.74 8.53 14.33; O114 1.31 6.28 14.90; H118 1.25 7.26 14.60; F119 3.44 9.59 16.60; F120 3.50 10.58 14.51; F122 3.21 7.40 15.90; H123 2.14 6.42 15.47", "the path's end": "O65 2.45 9.13 13.39; Si70 0.89 9.53 13.59; Si71 4.58 9.36 15.54; Si75 1.53 5.27 13.67; O77 5.10 8.67 14.20; O114 1.69 6.15 15.02; H118 2.55 8.22 13.07; F119 5.77 9.58 16.54; F120 3.96 10.78 15.29; F122 3.50 8.48 16.26; H123 1.20 6.99 15.10"}, "run_times": ["search for the lowest product with the learned potential PET-MAD and D3(BJ), 3 runs (121 to 123 atoms): 816 to 1,276 s each on 16 vCPUs (AMD EPYC).", "relaxations with the learned potential PET-MAD and D3(BJ) (121 atoms): 605 s on 8 vCPUs (AMD EPYC).", "search for the step's paths with the learned potential PET-MAD and D3(BJ) (123 atoms): 3,431 s on 16 vCPUs (Intel Xeon).", "starts for a second search with the learned potential PET-MAD and D3(BJ) (123 atoms): 615 s on 8 vCPUs (AMD EPYC).", "searches for saddles and their ends with a learned potential, and not DFT (123 atoms): 164 s on one shared H100.", "single points on a second search's paths with the learned potential PET-MAD and D3(BJ) (123 atoms): 156 s on 4 vCPUs (AMD EPYC).", "first guesses at the step's saddles with the learned potential PET-MAD and D3(BJ) (123 atoms): 700 s on 16 vCPUs (AMD EPYC).", "relaxations with a learned potential, and not DFT (123 atoms): 66 s on one shared H100.", "checks of the proposed structures with the learned potential PET-MAD and D3(BJ) (123 atoms): 23 s on 8 vCPUs (Intel Xeon).", "single points of a molecule or a capped cluster in HSE06-D3(BJ), ωB97M-V, r²SCAN+rVV10, in a triple-zeta basis, in PySCF, 5 runs (2 to 18 atoms): 10 to 166 s each on 8 vCPUs (AMD EPYC, Intel Xeon).", "CCSD(T) of a molecule or a capped cluster in a triple-zeta basis, with MP2 in a quadruple-zeta one, in PySCF, 4 runs (16 to 18 atoms): 400 to 1,104 s each on 16 vCPUs (AMD EPYC).", "CCSD(T) of a molecule or a capped cluster in a triple-zeta basis, with MP2 in a quadruple-zeta one, in PySCF (2 atoms): 10 s on 8 vCPUs (AMD EPYC)."]}